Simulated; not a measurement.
{"formula": "Cs3B6H12Se4Br", "space_group": "P6_3mc", "property": "point defect", "of": {"defect": "O on Br's site"}, "method": {"name": "r²SCAN supercell at one k-point, searched from several starting structures in PBEsol, corrected for its size, and set against HSE06's band edges", "program": "VASP 6.6.1, with our DFT code for the band edges and the permittivity, and pydefect 0.10.1 for the correction", "known_error": "Twenty-four acceptors' levels were 0.26 eV from measured ones on average, and mostly too deep; formation energies were 0.5 eV off for Schottky and Frenkel pairs, nearly all in halides, and a like calculation of neutral oxygen vacancies was 0.8 eV off."}, "notes": ["Charges from +1 to −1 were calculated, in a supercell of 104 atoms whose images lie 10.7 Å apart. There, at one mean-value k-point, away from Γ, VASP relaxed ten defect structures with PBEsol, and then, with r²SCAN, the best at each charge that the defect held. A relaxation stops, often at its first step in the second functional, once it is predicted to gain under 4 meV more in the first or 8 meV in the second, and that gain is counted. One that runs out of steps may have up to 50 meV left. The size correction (after Kumagai and Oba) uses a static permittivity of 5.4 to 5.9 by axis.", "The remaining notes are on the crystal's structure and ground state.", "The gap in r²SCAN is typically 20 to 30% too narrow, by our tests."], "caution": "Some of these results are doubtful; see the notes after them.", "values": {"stable_charges": null, "transition_levels": null, "formation_energy_with_fermi_level_at_valence_band_top_eV": null, "formation_energy_with_fermi_level_in_mid_gap_eV": null}, "structure": {"cell": {"a": 10.721, "c": 8.887}, "sites": [["Cs", "6c", 0.1558, 0.8442, 0], ["B", "6c", 0.2308, 0.7692, 0.3657], ["B", "6c", 0.4363, 0.5637, 0.6689], ["H", "6c", 0.4338, 0.5662, 0.8046], ["H", "6c", 0.4963, 0.5037, 0.6174], ["H", "12d", 0.1076, 0.4044, 0.3236], ["Se", "2b", "1/3", "2/3", 0.2765], ["Se", "6c", 0.2258, 0.7742, 0.5969], ["Br", "2a", 0, 0, 0.254]], "relaxed_in": "r²SCAN", "starting_structure": "a calculated one from the Materials Project"}, "ground_state": {"method": "r²SCAN", "program": "our DFT code", "energy_above_hull_meV_per_atom": 0, "magnetic_order": "none"}, "notes_on_the_results": {"notes": ["The band edges are HSE06's, by our DFT code, 5.6 eV apart. Aligned by the mean electrostatic potential, HSE06's valence-band top lies 0.38 eV below r²SCAN's, and its conduction-band bottom 0.23 eV above r²SCAN's, whose gap is 5.01 eV with the supercell's settings. Unless it is said below, a deep level stays put while those edges move, so its depth changes by that edge's shift.", "The defect's levels aren't settled, since at a charge of +1 and 0 a run didn't finish or didn't settle.", "The study goes on without counting those runs of the defect, so none of the numbers below is settled. As the Fermi level rises through the gap, the defect's charge goes from +1 to −1. (+1/−1) lies 3.07 eV above the valence-band top and 2.55 eV below the conduction-band bottom. It takes more than one electron at once (negative U), and there the charge 0 lies 0.28 eV higher. A missing state could only deepen the acceptor level.", "At a charge of −1, it has 6 Cs at 2.93 to 3.14 Å, 6 H at 3.97 Å, 3 B at 4.43 Å and 3 Se at 4.44 Å, where Br had 6 Cs at 3.63 to 3.67 Å, 6 H at 3.94 Å, 3 B at 4.40 Å and 3 Se at 4.42 Å, and 6 Cs atoms have moved 0.6 to 0.7 Å towards the defect's site. At a charge of +1, it has 1 Se at 1.71 Å, 3 Cs at 3.11 to 3.15 Å, 2 H at 3.15 Å and 2 B at 4.23 Å, where Br had 6 Cs at 3.63 to 3.67 Å, 6 H at 3.94 Å, 3 B at 4.40 Å and 3 Se at 4.42 Å (of which 3 Cs are now 6.02 to 6.08 Å away, 1 B is now 6.11 Å away, 4 H are now 4.43 to 5.38 Å away and 2 Se are now 4.82 Å away), and lies 2.9 Å off the site.", "Formation energy, not settled: 4.61 eV with the Fermi level in mid-gap (1.80 eV at the valence-band top and 2.33 eV at the conduction-band bottom), with chemical potentials, counted from the elements at 0 K, of −3.93 eV for O and −1.52 eV for Br, in equilibrium with solid CsBr from the Materials Project, solid Cs₃(B₁₂H₁₂)Br from the Materials Project, solid B₂O₃ from the Materials Project, solid CsB₅O₈ from the Materials Project and solid Cs₄B₉Se₉ from the Materials Project. By these energies the crystal can't form from Br₂ and H₂ at 1000 K and 1 bar (−1.08 eV for Br and −0.71 eV for H), so the growth that needs the least of those gases is taken, whether or not it is the best.", "At a charge of 0 the defect can capture an electron from the conduction-band bottom, which frees 2.82 eV. Its luminescence isn't settled, since its levels aren't, so these numbers are only for information. The atoms then move, by 15.3 amu^½ Å in mass-weighted distance, and give 1.31 eV to phonons, so the emission peaks at 1.51 eV. Of that relaxation, 0.30 eV is the correction for the cell's size, mostly for the ions' polarisation beyond it. The motion and its forces are only those within the cell. By the forces that set off that motion, the phonons' mean energy is 16 meV, and so the Huang–Rhys factor is 80. That makes the band 0.35 eV wide at half its height in the cold, and 0.62 eV at 300 K. The two states' parabolas cross 0.44 eV up, which is the classical barrier to capture without light. Any error in HSE06's gap passes into these energies. This capture is at the level (0/−1), 2.80 eV above the valence-band top and 2.82 eV below the conduction-band bottom. That isn't among the levels above, since the state at a charge of 0 misses being stable by 0.28 eV where it comes nearest. In that state, with one unpaired electron and 99% of the atoms' spin on one O, it has 3 Cs at 3.05 to 3.12 Å, 4 H at 3.62 to 3.90 Å, 2 Se at 3.95 to 4.54 Å and 2 B at 4.19 to 4.25 Å, where Br had 6 Cs at 3.63 to 3.67 Å, 6 H at 3.94 Å, 3 B at 4.40 Å and 3 Se at 4.42 Å (of which 3 Cs are now 3.87 to 4.11 Å away, 1 B is now 4.93 Å away, 2 H are now 4.43 to 4.46 Å away and 1 Se is now 4.64 Å away), and lies 0.6 Å off the site.", "At a charge of +1 and 0 at least one starting structure didn't settle, or rearranged the whole cell, and is left out.", "At a charge of +1 it has moved so far that it is really an interstitial beside a vacancy. Only the nearest neighbours are listed, so longer bonds may be left out."]}, "run_times": {"this_property": ["Our DFT code, r²SCAN single point (52 atoms, 3×3×3 k-mesh): 54 s on 4 vCPUs (Intel Xeon).", "Our DFT code, HSE06 single point with band energies (52 atoms, 12 k-points, bands at 2 k-points): 2.2 min on 32 vCPUs (AMD EPYC).", "Our DFT code, r²SCAN single point with band energies (52 atoms, 36 k-points, bands at 4 k-points): 12 s on 16 vCPUs (AMD EPYC).", "Our DFT code, r²SCAN DFPT Γ-point phonons, permittivity and Born charges with their ground state (52 atoms, 3×3×3 k-mesh, further k-points of its own for the field's response): 4.3 min on 16 vCPUs (Intel Xeon).", "pydefect, finite-size charge corrections, 10 runs: 2 to 3 s each on 4 vCPUs, summing to 22 s.", "Its runs, timed or not, include those on the perfect crystal, and any on an element, but not those behind its hull of competing phases."]}}